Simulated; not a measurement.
{"film": "amorphous In–Zn oxide (In:Zn = 1:5)", "defect": "none", "method": "Plane-wave PAW DFT in VASP 6.6.1, with the potentials In_d, Ga_d_GW, Zn, O and H, at 450 eV, in a periodic amorphous cell of about 72 metal atoms, made self-consistent at the one k-point (¼, ¼, ¼). Each run begins with a rough one in PBEsol, which in a charged cell gives a BRMIX warning, as it starts from neutral atoms. Every run is a single point at a structure that r²SCAN relaxed in our DFT code, in a cell that a learned potential had quenched. r²SCAN and LAK are meta-GGAs, and HSE06 is a screened hybrid. A quadrupole coupling, as NMR sees it, is C_Q = eQV_zz/h, where V_zz is the largest principal value in size of the electric field gradient at the nucleus, with the atoms at rest and no spin. η is that tensor's asymmetry, from 0 to 1, and near 1 the sign of C_Q means little. Q is 2.85783 for ²H, −25.58 for ¹⁷O, 772 for ¹¹⁵In, 107 for ⁷¹Ga and 122 for ⁶⁷Zn, in mb (Pyykkö, Mol. Phys. 116, 1328, 2018), the last good to 8%. The cores are frozen, so their polarisation is left out. Semicore r²SCAN frees the s and p shells under the metals' d shells, with their _sv_GW potentials at 520 eV. In, Ga and Zn count as bonded to O within 2.65, 2.35 and 2.5 Å, and to H within 2.45, 2.2 and 2.25, and H to O within 1.3.", "film's_making": "The film is modelled by 6 cubic, periodic and stoichiometric cells of 150 atoms, with no surface and no hydrogen of their own. A learned potential cooled each from a melt, at 30 K/ps from 1,900 to 700 K, at no pressure. Most compositions were cooled more slowly, but those like this one then tend to crystallise. 2 more of this film's cells were dropped for beginning to crystallise. r²SCAN relaxed the cells to zero pressure, though a cube keeps a shear stress of about 1 GPa, and aged them: it put a vacancy (neutral, and +2) or a proton at each O, or a hydride beside each metal atom, relaxed, undid that and relaxed again, and kept any form that was over 0.04 eV lower with no O–O or metal–metal bond. A wider search can still find lower ones. A sputtered or ALD film isn't made so, and its structure may differ.", "known_errors": "Against PySCF's r²SCAN with all electrons in 11 small molecules, the gradients at In, Ga and Zn were on average 10 to 12% too small with the usual potentials, and 2 to 4% with semicore ones, which free the next s and p shells. With either they were about 4% too small at O, and 3% too large at H. In four cells of amorphous InGaZnO₄, semicore potentials raised In's by 10%, Ga's by 9% and Zn's by 4%. No value here is corrected for that. In five defects' cells with the usual potentials, a cutoff of 600 eV or four k-points moved an element's in r²SCAN by under 1% on average. No larger cell was tried, and no second code has repeated a film.", "lab_check": "Against seven measured couplings of Zn, Ga and O in crystalline oxides and hydroxides, r²SCAN's median miss was 20%, which misses our bar of 15%, LAK's 20% and HSE06's 18%. r²SCAN's were 20 to 26% too small at three Ga, 43% at the one Zn, and up to 17% too large at three O. With semicore potentials, which we tried afterwards, its median miss was 18%. We found none at In or H, or in a film.", "summary_of": "Quadrupole couplings", "density_g/cm³": 5.92, "cells": 6, "the mean size of ¹¹⁵In's C_Q over a cell's atoms, in MHz": {"values": 6, "mean": {"r²SCAN": 182, "LAK": 181, "HSE06": 193, "semicore r²SCAN": 200}, "standard_deviation": {"r²SCAN": 23, "LAK": 23, "HSE06": 25, "semicore r²SCAN": 25}, "least": {"r²SCAN": 143, "LAK": 142, "HSE06": 150, "semicore r²SCAN": 158}, "most": {"r²SCAN": 209, "LAK": 208, "HSE06": 222, "semicore r²SCAN": 231}}, "the mean size of ¹⁷O's C_Q over a cell's atoms, in MHz": {"values": 6, "mean": {"r²SCAN": 2.42, "LAK": 2.3, "HSE06": 2.51, "semicore r²SCAN": 2.41}, "standard_deviation": {"r²SCAN": 0.08, "LAK": 0.07, "HSE06": 0.09, "semicore r²SCAN": 0.08}, "least": {"r²SCAN": 2.32, "LAK": 2.22, "HSE06": 2.41, "semicore r²SCAN": 2.31}, "most": {"r²SCAN": 2.55, "LAK": 2.42, "HSE06": 2.65, "semicore r²SCAN": 2.54}}, "the mean size of ⁶⁷Zn's C_Q over a cell's atoms, in MHz": {"values": 6, "mean": {"r²SCAN": 19.9, "LAK": 20.3, "HSE06": 20.5, "semicore r²SCAN": 20.7}, "standard_deviation": {"r²SCAN": 0.7, "LAK": 0.7, "HSE06": 0.7, "semicore r²SCAN": 0.8}, "least": {"r²SCAN": 18.9, "LAK": 19.3, "HSE06": 19.4, "semicore r²SCAN": 19.6}, "most": {"r²SCAN": 20.7, "LAK": 21.1, "HSE06": 21.3, "semicore r²SCAN": 21.7}}}